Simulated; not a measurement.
{"series": "Core levels after a step on bare Al(111): MH₄ dissociates at its bond to H", "what_changes": "the central atom M", "about": "These values are gathered from the members' own records, and the series may have further members that aren't given here. A pair of members is compared in the methods that have both. The methods disagree on it if two put it in opposite orders, each by more than any stated margin, and it's otherwise too close to tell if one is within that margin. Signs are counted likewise. A percentage is null where the mean size is within the margin. Agreement between methods doesn't show that they're right.", "quantities": [{"quantity": "shift from the substrate's own line, of a surface atom that the species has changed, in eV", "methods_and_checks": ["Plane-wave PAW DFT in VASP 6.6.1, as the difference of total energies with and without a core hole, corrected on a surface for the hole's periodic images. Each functional takes the same structure, which r²SCAN+rVV10 in our DFT code relaxed, mostly from a learned potential's proposal. Each element's binding energies are tied to one measured line, so the functionals' agreement on their size shows little, and it's their changes between members that test them. The runs have a frozen core, and on our test molecules r²SCAN's 2p shifts of Al, Si, P and S were on average 6 to 7% larger than all-electron PySCF's, by up to 0.6 eV, and some metals' were off by as large a share or more. A small shift whose initial- and final-state parts nearly cancel can be off by a larger one. A member with unlike atoms of an element gives the sort that its note names. Unless the quantity names an element, that atom can be of another element from one member to the next, as the one that binds comes first. Outside metals each face has its own zero, its vacuum level, so a change of binding energy between faces includes that of their potentials, and spectra wouldn't show it as it stands. Members can differ in their site and coverage, and their own records have the known errors."], "members": [{"member": "Ge", "note": "2p3/2 of surface Al bonded to 9 Al, and to Ge of the species; its sort is unchecked against measurements", "r²SCAN": 0.08, "RPBE": 0.12, "PBEsol": 0.12}, {"member": "Si", "note": "2p3/2 of surface Al bonded to 9 Al, and to Si of the species; its sort is unchecked against measurements", "r²SCAN": -0.22, "RPBE": -0.14, "PBEsol": -0.12}], "agreement": {"margin": 0.1, "all methods": {"on_each_member's_sign": {"agree": 1, "disagree": 0, "too_close_to_tell": 1}, "on_each_pair's_order": {"agree": 1, "disagree": 0}}, "RPBE against r²SCAN": {"on_each_member's_sign": {"agree": 1, "disagree": 0, "too_close_to_tell": 1}, "on_each_pair's_order": {"agree": 1, "disagree": 0}, "mean_difference": 0.06, "mean_absolute_difference_as_percent_of_the_mean_size": 40.0, "mean_absolute_difference_in_changes_between_members_as_percent_of_their_mean_size": 13.3}, "PBEsol against r²SCAN": {"on_each_member's_sign": {"agree": 1, "disagree": 0, "too_close_to_tell": 1}, "on_each_pair's_order": {"agree": 1, "disagree": 0}, "mean_difference": 0.07, "mean_absolute_difference_as_percent_of_the_mean_size": 46.7, "mean_absolute_difference_in_changes_between_members_as_percent_of_their_mean_size": 20.0}}}]}